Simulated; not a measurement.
{"formula": "C4H12F6N2Si", "space_group": "C2/c", "property": "spin–orbit splittings at the band edges", "method": {"name": "r²SCAN with spin–orbit coupling", "program": "dft", "known_error": "In our tests on 11 semiconductors with no atom heavier than tellurium, r²SCAN's split-off energies were typically 5% under the measured ones (in Carrier and Wei, arXiv:cond-mat/0403409), while its gaps are usually too narrow, and its spin splittings have had only one test against measurement (Sakano et al., arXiv:1205.3005)."}, "notes": ["The bands, and so the gap, were made self-consistent with spin–orbit coupling, with no atom moved.", "The crystal has an inversion, which with time reversal keeps every level twofold, so no band's spins are split.", "Coordinates of k are in the reciprocal axes of the conventional cell.", "The remaining notes are on the crystal's structure and ground state.", "In a crystal of molecules, the gap in r²SCAN+rVV10 was typically 35 to 45% narrower than by G₀W₀ in our tests."], "values": {"r²SCAN_gap_without_the_coupling_eV": 7.81, "r²SCAN_gap_with_the_coupling_eV": 7.81, "valence_top_at": "near k = (0, 0.44, 0)", "conduction_bottom_at": "Γ", "valence_spin_splitting_meV": 0, "valence_spin_splitting_coefficient_α_eV_Å": 0, "conduction_spin_splitting_meV": 0, "conduction_spin_splitting_coefficient_α_eV_Å": 0}, "structure": {"cell": {"a": 10.642, "b": 7.139, "c": 11.061, "beta": 98.8}, "sites": [["N", "8f", 0.2249, 0.1275, 0.3975], ["H", "8f", 0.0648, 0.2663, 0.4407], ["H", "8f", 0.1221, 0.3533, 0.3089], ["H", "8f", 0.1695, 0.026, 0.35], ["H", "8f", 0.1708, 0.4287, 0.988], ["H", "8f", 0.1877, 0.0114, 0.5618], ["H", "8f", 0.1986, 0.3497, 0.6475], ["Si", "4e", 0, 0.7773, 0.25], ["C", "8f", 0.1497, 0.3028, 0.4019], ["C", "8f", 0.2286, 0.4486, 0.4781], ["F", "8f", 0.0173, 0.0541, 0.6466], ["F", "8f", 0.0236, 0.3896, 0.6473], ["F", "8f", 0.1603, 0.2227, 0.7995]], "relaxed_in": "r²SCAN+rVV10", "starting_structure": "a measured one from the Crystallography Open Database"}, "ground_state": {"method": "r²SCAN+rVV10", "program": "dft", "energy_above_hull_meV_per_atom": 91, "magnetic_order": "none"}, "notes_on_the_results": {"notes": ["Without the coupling, neither edge is a threefold level that lies clear of the other bands, so no split-off energy is given.", "The remaining notes are on the crystal's structure and ground state.", "Its volume ends 6% smaller than in the measured structure from which it began. The calculation leaves out thermal and zero-point expansion."]}, "run_times": {"this_property": ["r²SCAN single point (50 atoms, 24 k-points): 15 s on 4 vCPUs (AMD EPYC).", "r²SCAN single point (50 atoms, 108 k-points): 9 s on 16 vCPUs (AMD EPYC).", "r²SCAN single point with band energies, 2 runs (50 atoms, 24 k-points): 7 s (bands at 14 k-points) and 10 s (bands at 43 k-points) on 16 vCPUs (AMD EPYC).", "r²SCAN+SOC single point with band energies (50 atoms, 24 k-points, with a search for the band edges over many further k-points): 20 s on 16 vCPUs (AMD EPYC).", "Together these used 13 vCPU-minutes."]}}